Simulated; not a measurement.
{"formula": "Ba2CdWO6", "space_group": "C2/m", "property": "band gap", "method": {"name": "HSE06, without phonons or spin–orbit coupling, but for the values that name the coupling", "program": "dft", "known_error": "In our tests on 35 oxides of early transition metals to which it gave over 4 eV, HSE06's gap was always wider than the measured one, mostly an edge of absorption, by 1.0 eV on average."}, "notes": ["HSE06's band edges were sought on its k-mesh, at points where the ground state's bands lie at or near their edges, and where its own levels pointed to a narrower gap. So a place that symmetry doesn't fix is usually taken from those bands, and is only rough.", "The change that spin–orbit coupling makes to the gap is from HSE06 made self-consistent with it.", "Coordinates of k are in the reciprocal axes of the conventional cell."], "values": {"band_gap_eV": 4.61, "gap_type": "indirect", "valence_top_at": "near k = (0.67, 0, −0.48)", "conduction_bottom_at": "zone-boundary point k = (1, 0, 0)", "least_direct_gap_eV": 4.78, "least_direct_gap_at": "zone-boundary point k = (1, 0, 0)", "band_gap_with_spin_orbit_eV": 4.5, "least_direct_gap_with_spin_orbit_eV": 4.67}, "structure": {"cell": {"a": 10.231, "b": 5.904, "c": 5.933, "beta": 125.37}, "sites": [["Ba", "4i", 0.25, 0, 0.7492], ["Cd", "2a", 0, 0, 0], ["W", "2d", 0, 0.5, 0.5], ["O", "4i", 0.2711, 0, 0.2352], ["O", "8j", 0.0184, 0.2701, 0.2903]], "relaxed_in": "r²SCAN", "starting_structure": "a calculated one, made by putting other elements into a structure from the Materials Project or the Crystallography Open Database and relaxing it with the learned potential PET-OMat"}, "ground_state": {"method": "r²SCAN", "program": "dft", "energy_above_hull_meV_per_atom": 0, "band_gap_eV": 3.57, "band_gap_with_spin_orbit_eV": 3.47, "magnetic_order": "none"}, "run_times": {"this_property": ["HSE06 single point with band energies, 2 runs (10 atoms): 29 s (3×3×3 k-mesh, bands at 3 k-points) and 51 s (48 k-points, bands at 4 k-points) on 16 vCPUs (AMD EPYC).", "HSE06+SOC single point with band energies (10 atoms, 3×3×3 k-mesh, bands at 3 k-points): 1.8 min on 16 vCPUs (AMD EPYC).", "Together these used 50 vCPU-minutes."]}}